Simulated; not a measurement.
{"formula": "Sr2Ir5Zn12", "space_group": "R-3m", "property": "Mössbauer parameters", "of": {"nucleus": "193Ir"}, "method": {"name": "r²SCAN", "program": "dft", "known_error": "These runs use the DFT code's usual PAW data, as the ground state did."}, "notes": ["The hyperfine field rests on the calculated magnetic order, leaves out its orbital and dipolar parts, which can be as large, and isn't given as a value. It has hardly been tested at this nucleus, and may be several times off.", "Spin–orbit coupling is left out, which can move the gradients at and beside Ir. In our tests it moved some heavy elements' by next to nothing, and Bi's in Bi₂Se₃ by over half.", "The gradients are those of the magnetic state, whose order, uneven filling of the orbitals or slight distortion can give a site a gradient or an asymmetry that the structure's symmetry forbids."], "caution": "The crystal's structure or ground state is in some doubt; see the notes after the results.", "values": {"sites": {"Ir1": {"isomer_shift_mm_per_s": -0.43, "quadrupole_splitting_mm_per_s": 2.96, "Vzz_1e21_V_per_m2": 19.2, "asymmetry": 0, "Vzz_axis": "along c (towards a neighbouring Ir)", "contact_hyperfine_field_T": null}, "Ir2": {"isomer_shift_mm_per_s": -0.22, "quadrupole_splitting_mm_per_s": 1.09, "Vzz_1e21_V_per_m2": 6.48, "asymmetry": 0.74, "Vzz_axis": "at right angles to c", "contact_hyperfine_field_T": null}}, "mean_isomer_shift_mm_per_s": -0.31}, "structure": {"cell": {"a": 9.12, "c": 13.099}, "sites": [["Sr", "6c", 0, 0, 0.3379], ["Ir", "6c", 0, 0, 0.096], ["Ir", "9d", 0.5, 0, 0.5], ["Zn", "18f", 0.2843, 0, 0], ["Zn", "18h", 0.1587, 0.8413, 0.1819]], "relaxed_in": "r²SCAN", "starting_structure": "a calculated one from the Alexandria database"}, "ground_state": {"method": "r²SCAN", "program": "dft", "energy_above_hull_meV_per_atom": 82, "magnetic_order": "ferromagnetic", "kind_of_order_is_decided_in_this_method": false}, "notes_on_the_results": {"notes": ["The parameters are for atoms at rest. Velocities are for the γ ray of 73 keV. The splitting has the sign of eQVzz, for the ground level's tabulated quadrupole moment Q of +751 mb (Stone, IAEA, INDC(NDS)-0833, 2021). A site's number counts its element's sites in the structure's order.", "At Ir1 the calculation gives a contact hyperfine field of −6.4 T, counted as positive along the crystal's net spin moment.", "At Ir2 the calculation gives a contact hyperfine field of −5.1 T, counted as positive along the crystal's net spin moment.", "By Löwdin's projections in the DFT code, Ir1's d orbitals hold 8.26 electrons, and dxy + dx²−y² − (dxz + dyz)/2 − dz² is +0.21, with z along the axis of Vzz; Ir2's d orbitals hold 8.44 electrons, and dxy + dx²−y² − (dxz + dyz)/2 − dz² is −0.09, with z along the axis of Vzz. These counts move charge from anions to cations, so they compare only between sites with like neighbours, and to about 0.03 electron. A positive imbalance makes Vzz more positive, but uneven p orbitals, which aren't counted, often outweigh it.", "The isomer shift is against Ir metal, from the density at the nucleus by a straight line that is fitted to the measured shifts of 7 sites. So few sites make the known error itself unsure, and five of them are complex ions, which we calculated in salts of our own choice.", "The remaining notes are on the crystal's structure and ground state.", "The magnetic order is undecided, since the lowest states are too close to rank with confidence. DFT often gives a metal weak moments that the real one lacks, so this one's may not be real.", "The moments vanish in a run with spin–orbit coupling, so the magnetic order that is given may exist only without it."]}, "run_times": {"this_property": ["r²SCAN single point with electric field gradients (19 atoms, 720 k-points, spin-polarised): 2.9 min on 16 vCPUs (Intel Xeon).", "r²SCAN single point with electric field gradients on a coarser k-mesh as a check (19 atoms, 400 k-points, spin-polarised): 51 s on 16 vCPUs (Intel Xeon).", "r²SCAN single point (19 atoms, 400 k-points, spin-polarised): 38 s on 16 vCPUs (AMD EPYC).", "Together these used 70 vCPU-minutes."]}}